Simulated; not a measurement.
{"formula": "CaZn2P2", "space_group": "P-3m1", "property": "the band gap in LAK, TASK, mTASK or HLE17, semilocal stand-ins for a hybrid", "method": {"name": "a meta-GGA made for gaps, starting from the crystal as relaxed in r²SCAN", "program": "VASP 6.6.1", "settings": {"functional": "mTASK"}, "run_in": "mTASK", "in_general": "Each meta-GGA is self-consistent on the ground state's structure and magnetic order, without spin–orbit coupling. Against measured gaps, our mean signed errors for s–p semiconductors and for insulators over 4.5 eV were: TASK +0.1 and −0.5 eV, mTASK +0.4 and +0.5, LAK −0.2 and −2.4, HLE17 −0.3 and −1.7, and r²SCAN −0.6 and −2.5. All were low for oxides with empty d shells, and TASK averaged −0.7 in oxides and fluorides. VASP gives the levels, and our own scripts find the band edges. Any check in GPAW calls Libxc through a wrapper of our own for LAK and HLE17, and makes some of its PAW files afresh."}, "values": {"band_gap_in_mTASK_in_eV": 1.73, "excess_of_the_least_direct_gap_over_the_band_gap_in_mTASK_in_eV": 0.18}, "structure": {"cell": {"a": 4.013, "c": 6.812}, "sites": [["Ca", "1a", 0, 0, 0], ["Zn", "2d", "1/3", "2/3", 0.3668], ["P", "2d", "1/3", "2/3", 0.7367]], "relaxed_in": "r²SCAN", "starting_structure": "a measured one from the Crystallography Open Database"}, "notes_on_the_results": {"notes": ["Band gap in mTASK, by VASP, on the structure that r²SCAN gave: 1.73 eV, indirect, from Γ to M. The least direct gap is 1.91 eV, at Γ.", "Band gap in r²SCAN itself, by our DFT code in the ground state: 1.12 eV, indirect, from Γ to M."]}, "run_times": {"this_calculation": ["VASP, mTASK ground state and band-edge search (5 atoms, 144 k-points): 42 s on 16 vCPUs (AMD EPYC)."]}}